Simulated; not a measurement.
{"formula": "MnCo2ZnN", "space_group": "P4/mmm", "property": "magnetic moments under pressure", "method": {"name": "r²SCAN, from cells of slightly less and more volume with the shape and atoms relaxed, at 0 K", "program": "dft", "known_error": "In our tests of r²SCAN on three strongly magnetic metals, the net moment's fall with pressure was within 12% of the measured one in two of them, but three times too small in YFe₂, and in 29 crystals whose d ln m/d ln V was 1 or more, another meta-GGA found no magnetic order in half, and typically differed by a factor of two in the rest."}, "notes": ["The remaining notes are on the crystal's structure and ground state.", "r²SCAN can give a metal moments that are too large, or that the real one lacks, and can choose the wrong order.", "r²SCAN puts the magnetic metals Cr, Fe and Co too low in energy beside many of their compounds, so this crystal's energy above the hull may be too high."], "structure": {"cell": {"a": 3.755, "c": 3.867}, "sites": [["Mn", "1a", 0, 0, 0], ["Co", "2e", 0, 0.5, 0.5], ["Zn", "1c", 0.5, 0.5, 0], ["N", "1b", 0, 0, 0.5]], "relaxed_in": "r²SCAN", "starting_structure": "a calculated one from the Open Quantum Materials Database"}, "values": {"log_moment_slope_with_log_volume": 1.04, "hydrostatic_bulk_modulus_GPa": 178}, "ground_state": {"method": "r²SCAN", "program": "dft", "energy_above_hull_meV_per_atom": 87, "magnetic_order": "ferromagnetic"}, "notes_on_the_results": {"notes": ["With 2% less and more volume (steps of 0.02 in ln V), and the shape and atoms relaxed, in the same magnetic order, the pressure changes by +3.68 and −3.46 GPa, which is a bulk modulus of 178 GPa. Each 1% of volume changes a by 0.32% and c by 0.36%.", "The integral of the spin density's size, which is 1.32 μB per atom, changes by −2.28% when squeezed and by +1.88% when stretched, so d ln m/d ln V is 1.04. The net moment changes by −0.124 and +0.094 μB per formula unit."]}, "run_times": {"this_property": ["r²SCAN relaxation in a fixed cell, 5 runs (5 atoms, 1,568 k-points, spin-polarised, 1 step): 8 to 10 s each on 16 vCPUs (AMD EPYC), summing to 46 s."]}}